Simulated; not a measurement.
{"formula": "Cs2ZnI4", "space_group": "Pnma", "property": "orbital make-up of the electronic states", "method": {"name": "r²SCAN+rVV10, with Löwdin's projections of the states", "program": "our DFT code", "known_error": "In our tests on 61 crystals, our DFT code and VASP agreed within 0.05 eV on a centre and 1 point on a share nine times in ten, but another choice of orbitals often changes a share by 10 to 60% of itself, and typically moves a centre by 0.1 eV, or by 0.3 for an early metal's d and 0.7 for a metal's p."}, "notes": ["Our DFT code projects the states on free atoms' orbitals, made orthogonal by Löwdin's method, and our own script averages over energy, so counts and shares are approximate.", "A shell's centre is the mean energy of the middle 80% of its filled states, over all its element's atoms, and its marks are the means around their 10% and 90% points. Its count includes its share of the bonds, so a formally empty shell has one too.", "In our tests against measurement (in arXiv:1505.05245 and arXiv:2007.11150), r²SCAN put the d states of Zn and Cd 1.6 to 3.2 eV too high.", "Energies are from the valence-band top, and states are counted down to −17 eV. A shell may have gaps between its marks, so its centre is a mean and needn't be a level. Weight in a distant band can pull a mark far out, and the centre too.", "The shares of the highest filled and the lowest empty state are means over any states that are degenerate with them. Those within 0.3 eV can differ, since a flatter band nearby can outweigh that state.", "The empty d shell of Cs isn't projected on, so the other atoms' shares take in part of that weight.", "These states are calculated without spin–orbit coupling, which would split Cs 5p and I 5p.", "The remaining notes are on the crystal's structure and ground state.", "The gap of a halide in r²SCAN+rVV10 is typically 25 to 35% too narrow, by our tests.", "With spin–orbit coupling a gap in r²SCAN+rVV10 is usually too narrow, so it needn't be nearer the real one than the gap without."], "caution": "Some of these results are doubtful; see the notes after them.", "structure": {"cell": {"a": 10.803, "b": 8.212, "c": 14.241}, "sites": [["Cs", "4c", 0.0258, 0.25, 0.1633], ["Cs", "4c", 0.3684, 0.25, 0.8996], ["Zn", "4c", 0.263, 0.25, 0.578], ["I", "4c", 0.0023, 0.25, 0.8949], ["I", "4c", 0.1882, 0.25, 0.404], ["I", "8d", 0.1685, 0.5088, 0.6539]], "relaxed_in": "r²SCAN+rVV10", "starting_structure": "a calculated one from the Materials Project"}, "values": {"filled_shells": {"Cs 5p": {"electrons_per_atom": 6.0, "centre_eV": -7.4, "lower_mark_eV": -7.5, "upper_mark_eV": -7.2}, "Zn 3d": {"electrons_per_atom": 10.0, "centre_eV": -5.97, "lower_mark_eV": -6.0, "upper_mark_eV": -5.9}, "I 5p": {"electrons_per_atom": 5.6, "centre_eV": -1.13, "lower_mark_eV": -2.7, "upper_mark_eV": -0.3}}, "shares_within_0.3_eV_of_the_valence_band_top_percent": {"I 5p": 97, "Zn 3d": 1, "the rest": 1}, "shares_within_0.3_eV_of_the_conduction_band_bottom_percent": {"I 5p": 26, "the rest": 74}, "shares_of_the_highest_filled_state_percent": {"I 5p": 97, "Zn 3d": 2, "the rest": 1}, "shares_of_the_lowest_empty_state_percent": {"I 5p": 19, "the rest": 81}}, "ground_state": {"method": "r²SCAN+rVV10", "program": "our DFT code", "energy_above_hull_meV_per_atom": 0, "magnetic_order": "none"}, "notes_on_the_results": {"notes": ["The highest energy at which Cs 5p holds most of the states is −7.21 eV, and the next band begins 1.15 eV above that.", "The rest of the states lies in shells that aren't named, such as most elements' outer s, or in no orbital, as between the atoms. At the conduction-band bottom it is so large that the named shells are a poor description. Most metals' empty p shells aren't projected on, so their neighbours' counts and shares take in part of that weight.", "The remaining notes are on the crystal's structure and ground state.", "The ground state's band edges weren't searched for again with spin–orbit coupling, so its gap with that may be too wide."]}, "run_times": {"this_property": ["Our DFT code, r²SCAN+rVV10 single point with density of states (28 atoms, 3×3×3 k-mesh, 140-point k-mesh for the density of states): 2.2 min on 16 vCPUs (AMD EPYC)."]}}